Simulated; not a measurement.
{"series": "Ions by the loss of Cl from MCl(OH), in the gas", "what_changes": "the central atom, M", "about": "These values are gathered from the members' own records, and the series may have further members that aren't given here. A pair of members is compared in the methods that have both. The methods disagree on it if two put it in opposite orders, each by more than any stated margin, and it's otherwise too close to tell if one is within that margin. Signs are counted likewise. A percentage is null where the mean size is within the margin. Agreement between methods doesn't show that they're right.", "quantities": [{"quantity": "the threshold at 0 K of dissociative attachment, with the electron on what is lost, in eV", "methods_and_checks": ["A threshold is the least energy that an electron has to bring for the parts at rest, with no barrier or resonance calculated, and a negative one means that the step gives out energy. Single points in PySCF, in a triple-zeta basis with diffuse functions (quadruple zeta for CCSD(T)), on ωB97X-D3(BJ) structures, with a shared spin–orbit shift and, unless the value is vertical, zero-point energy. A member may never have been made. Each ion has the lowest form that any start reached. Other isomers weren't searched for, and may lie lower. Thresholds of attachment aren't checked against measurements."], "members": [{"member": "e⁻ + MgCl(OH) → Mg(OH) + Cl⁻", "ωB97M-V": 1.29, "PBE0-D3(BJ)": 1.14, "r²SCAN-D4": 1.16, "B2GP-PLYP-D3(BJ)": 1.21, "CCSD(T)": 1.28}, {"member": "e⁻ + TiCl(OH) → Ti(OH) + Cl⁻", "note": "The doublet of Ti(OH) lies too close to its quartet to be sure of its spin.", "ωB97M-V": 1.61, "PBE0-D3(BJ)": 1.59, "r²SCAN-D4": 1.62, "B2GP-PLYP-D3(BJ)": 1.76, "CCSD(T)": 1.83}, {"member": "e⁻ + ZrCl(OH) → Zr(OH) + Cl⁻", "note": "The singlet of ZrCl(OH) lies too close to its triplet to be sure of its spin. In the reference determinant of B2GP-PLYP-D3(BJ), Zr(OH) is a mixture of spins (⟨S²⟩ is 0.98, against 0.75 for a pure doublet), which makes B2GP-PLYP-D3(BJ) less sure.", "ωB97M-V": 1.53, "PBE0-D3(BJ)": 1.85, "r²SCAN-D4": 1.85, "B2GP-PLYP-D3(BJ)": 1.73, "CCSD(T)": 1.51}, {"member": "e⁻ + HfCl(OH) → Hf(OH) + Cl⁻", "ωB97M-V": 1.62, "PBE0-D3(BJ)": 1.57, "r²SCAN-D4": 1.7, "B2GP-PLYP-D3(BJ)": 1.73, "CCSD(T)": 1.67}, {"member": "e⁻ + TaCl(OH) → Ta(OH) + Cl⁻", "note": "The methods disagree on the spin of TaCl(OH): the doublet is lower in ωB97M-V, by up to 0.12 eV. The relaxed TaCl(OH) is taken as the quartet in every method. In the reference determinant of CCSD(T), Ta(OH) is a mixture of spins (⟨S²⟩ is 2.20, against 2.00 for a pure triplet), which makes CCSD(T) and B2GP-PLYP-D3(BJ) less sure.", "ωB97M-V": 1.44, "PBE0-D3(BJ)": 1.81, "r²SCAN-D4": 1.98, "B2GP-PLYP-D3(BJ)": 1.74, "CCSD(T)": 1.53}, {"member": "e⁻ + MoCl(OH) → Mo(OH) + Cl⁻", "ωB97M-V": 0.68, "PBE0-D3(BJ)": 0.68, "r²SCAN-D4": 0.66, "B2GP-PLYP-D3(BJ)": 0.77, "CCSD(T)": 0.71}, {"member": "e⁻ + WCl(OH) → W(OH) + Cl⁻", "note": "The methods disagree on the spin of WCl(OH): the quintet is lower in PBE0-D3(BJ) and r²SCAN-D4, by up to 0.24 eV. The relaxed WCl(OH) is taken as the triplet in every method. The methods disagree on the spin of WCl(OH): the singlet is lower in r²SCAN-D4, by up to 0.13 eV. The relaxed WCl(OH) is taken as the triplet in every method. Its own record has more doubts.", "ωB97M-V": 1.33, "PBE0-D3(BJ)": 1.32, "r²SCAN-D4": 1.29, "B2GP-PLYP-D3(BJ)": 1.45, "CCSD(T)": 1.25}, {"member": "e⁻ + RuCl(OH) → Ru(OH) + Cl⁻", "ωB97M-V": 0.54, "PBE0-D3(BJ)": 0.72, "r²SCAN-D4": 0.81, "B2GP-PLYP-D3(BJ)": 0.68, "CCSD(T)": 0.79}, {"member": "e⁻ + CoCl(OH) → Co(OH) + Cl⁻", "note": "In ωB97M-V, Co(OH) is a mixture of spins (⟨S²⟩ is 2.29, against 2.00 for a pure triplet), and no energy is corrected for that.", "ωB97M-V": 0.86, "PBE0-D3(BJ)": 0.96, "r²SCAN-D4": 0.97, "B2GP-PLYP-D3(BJ)": 1.11, "CCSD(T)": 1.06}, {"member": "e⁻ + RhCl(OH) → Rh(OH) + Cl⁻", "ωB97M-V": -0.16, "PBE0-D3(BJ)": 0.06, "r²SCAN-D4": 0.15, "B2GP-PLYP-D3(BJ)": -0.05, "CCSD(T)": 0.0}, {"member": "e⁻ + IrCl(OH) → Ir(OH) + Cl⁻", "ωB97M-V": 0.44, "PBE0-D3(BJ)": 0.55, "r²SCAN-D4": 0.63, "B2GP-PLYP-D3(BJ)": 0.45, "CCSD(T)": 0.44}, {"member": "e⁻ + NiCl(OH) → Ni(OH) + Cl⁻", "note": "In the reference determinant of CCSD(T), Ni(OH) is a mixture of spins (⟨S²⟩ is 1.36, against 0.75 for a pure doublet), which makes CCSD(T) and B2GP-PLYP-D3(BJ) less sure. In B2GP-PLYP-D3(BJ), Ni(OH) slid away from the electronic state that it started in.", "ωB97M-V": 0.61, "PBE0-D3(BJ)": 0.74, "r²SCAN-D4": 0.9, "B2GP-PLYP-D3(BJ)": 1.01, "CCSD(T)": 0.76}, {"member": "e⁻ + CuCl(OH) → Cu(OH) + Cl⁻", "note": "The double hybrid lies 0.68 eV outside the other functionals' range for this value. Either side may be wrong, as where one determinant describes a species badly.", "ωB97M-V": -0.48, "PBE0-D3(BJ)": -0.23, "r²SCAN-D4": 0.08, "B2GP-PLYP-D3(BJ)": -1.16, "CCSD(T)": -0.55}, {"member": "e⁻ + ZnCl(OH) → Zn(OH) + Cl⁻", "ωB97M-V": 0.92, "PBE0-D3(BJ)": 0.9, "r²SCAN-D4": 0.88, "B2GP-PLYP-D3(BJ)": 0.9, "CCSD(T)": 1.04}, {"member": "e⁻ + BCl(OH) → B(OH) + Cl⁻", "ωB97M-V": -0.57, "PBE0-D3(BJ)": -0.11, "r²SCAN-D4": -0.03, "B2GP-PLYP-D3(BJ)": -0.35, "CCSD(T)": -0.52}, {"member": "e⁻ + AlCl(OH) → Al(OH) + Cl⁻", "ωB97M-V": -0.75, "PBE0-D3(BJ)": -0.42, "r²SCAN-D4": -0.25, "B2GP-PLYP-D3(BJ)": -0.52, "CCSD(T)": -0.58}, {"member": "e⁻ + GaCl(OH) → Ga(OH) + Cl⁻", "ωB97M-V": -1.51, "PBE0-D3(BJ)": -1.29, "r²SCAN-D4": -1.21, "B2GP-PLYP-D3(BJ)": -1.39, "CCSD(T)": -1.46}, {"member": "e⁻ + InCl(OH) → In(OH) + Cl⁻", "ωB97M-V": -1.58, "PBE0-D3(BJ)": -1.44, "r²SCAN-D4": -1.36, "B2GP-PLYP-D3(BJ)": -1.61, "CCSD(T)": -1.62}, {"member": "e⁻ + SiCl(OH) → Si(OH) + Cl⁻", "ωB97M-V": 1.16, "PBE0-D3(BJ)": 1.07, "r²SCAN-D4": 1.05, "B2GP-PLYP-D3(BJ)": 1.07, "CCSD(T)": 1.08}, {"member": "e⁻ + GeCl(OH) → Ge(OH) + Cl⁻", "ωB97M-V": 0.72, "PBE0-D3(BJ)": 0.76, "r²SCAN-D4": 0.76, "B2GP-PLYP-D3(BJ)": 0.75, "CCSD(T)": 0.73}, {"member": "e⁻ + SnCl(OH) → Sn(OH) + Cl⁻", "ωB97M-V": 0.57, "PBE0-D3(BJ)": 0.62, "r²SCAN-D4": 0.62, "B2GP-PLYP-D3(BJ)": 0.62, "CCSD(T)": 0.6}], "agreement": {"margin": 0.05, "all methods": {"on_each_member's_sign": {"agree": 18, "disagree": 2, "too_close_to_tell": 1}, "on_each_pair's_order": {"agree": 186, "disagree": 14, "too_close_to_tell": 10}}, "PBE0-D3(BJ) against ωB97M-V": {"on_each_member's_sign": {"agree": 20, "disagree": 1}, "on_each_pair's_order": {"agree": 193, "disagree": 7, "too_close_to_tell": 10}, "mean_difference": 0.123, "mean_absolute_difference_as_percent_of_the_mean_size": 16.0, "mean_absolute_difference_in_changes_between_members_as_percent_of_their_mean_size": 17.3}, "r²SCAN-D4 against ωB97M-V": {"on_each_member's_sign": {"agree": 18, "disagree": 2, "too_close_to_tell": 1}, "on_each_pair's_order": {"agree": 191, "disagree": 9, "too_close_to_tell": 10}, "mean_difference": 0.19, "mean_absolute_difference_as_percent_of_the_mean_size": 22.9, "mean_absolute_difference_in_changes_between_members_as_percent_of_their_mean_size": 23.4}, "B2GP-PLYP-D3(BJ) against ωB97M-V": {"on_each_member's_sign": {"agree": 20, "disagree": 0, "too_close_to_tell": 1}, "on_each_pair's_order": {"agree": 193, "disagree": 6, "too_close_to_tell": 11}, "mean_difference": 0.0776, "mean_absolute_difference_as_percent_of_the_mean_size": 16.8, "mean_absolute_difference_in_changes_between_members_as_percent_of_their_mean_size": 19.1}, "CCSD(T) against ωB97M-V": {"on_each_member's_sign": {"agree": 20, "disagree": 0, "too_close_to_tell": 1}, "on_each_pair's_order": {"agree": 194, "disagree": 2, "too_close_to_tell": 14}, "mean_difference": 0.061, "mean_absolute_difference_as_percent_of_the_mean_size": 9.2, "mean_absolute_difference_in_changes_between_members_as_percent_of_their_mean_size": 10.7}}}, {"quantity": "the threshold at 0 K of dissociative ionisation, in eV", "methods_and_checks": ["A threshold is the least energy that an electron has to bring for the parts at rest, with no barrier or resonance calculated, and a negative one means that the step gives out energy. Single points in PySCF, in a triple-zeta basis with diffuse functions (quadruple zeta for CCSD(T)), on ωB97X-D3(BJ) structures, with a shared spin–orbit shift and, unless the value is vertical, zero-point energy. A member may never have been made. Each ion has the lowest form that any start reached. Other isomers weren't searched for, and may lie lower. The check that follows covers only the members that are marked as within it. On 16 measured thresholds of dissociative ionisation (of halomethanes, three hydrides and three carbonyls), ωB97M-V is off by a mean of 0.25 eV (2.1%), which passes the limit of 3% that was set beforehand, as do its trends."], "members": [{"member": "e⁻ + MgCl(OH) → Mg(OH)⁺ + Cl + 2 e⁻", "ωB97M-V": 12.2, "PBE0-D3(BJ)": 12.21, "r²SCAN-D4": 12.21, "B2GP-PLYP-D3(BJ)": 12.18, "CCSD(T)": 12.19}, {"member": "e⁻ + TiCl(OH) → Ti(OH)⁺ + Cl + 2 e⁻", "note": "In PBE0-D3(BJ) and r²SCAN-D4, Ti(OH)⁺ slid away from the electronic state that it started in.", "ωB97M-V": 11.54, "PBE0-D3(BJ)": 11.55, "r²SCAN-D4": 11.62, "B2GP-PLYP-D3(BJ)": 11.69, "CCSD(T)": 11.83}, {"member": "e⁻ + ZrCl(OH) → Zr(OH)⁺ + Cl + 2 e⁻", "note": "The singlet of ZrCl(OH) lies too close to its triplet to be sure of its spin.", "ωB97M-V": 11.33, "PBE0-D3(BJ)": 11.35, "r²SCAN-D4": 11.42, "B2GP-PLYP-D3(BJ)": 11.37, "CCSD(T)": 11.38}, {"member": "e⁻ + HfCl(OH) → Hf(OH)⁺ + Cl + 2 e⁻", "note": "In ωB97M-V, Hf(OH)⁺ is a mixture of spins (⟨S²⟩ is 0.22, against 0.00 for a pure singlet), and no energy is corrected for that.", "ωB97M-V": 11.62, "PBE0-D3(BJ)": 11.51, "r²SCAN-D4": 11.65, "B2GP-PLYP-D3(BJ)": 11.68, "CCSD(T)": 11.69}, {"member": "e⁻ + TaCl(OH) → Ta(OH)⁺ + Cl + 2 e⁻", "note": "The methods disagree on the spin of TaCl(OH): the doublet is lower in ωB97M-V, by up to 0.12 eV. The relaxed TaCl(OH) is taken as the quartet in every method. The doublet of Ta(OH)⁺ lies too close to its quartet to be sure of its spin.", "ωB97M-V": 11.97, "PBE0-D3(BJ)": 11.99, "r²SCAN-D4": 12.1, "B2GP-PLYP-D3(BJ)": 12.03, "CCSD(T)": 12.01}, {"member": "e⁻ + MoCl(OH) → Mo(OH)⁺ + Cl + 2 e⁻", "ωB97M-V": 11.66, "PBE0-D3(BJ)": 11.78, "r²SCAN-D4": 11.99, "B2GP-PLYP-D3(BJ)": 11.74, "CCSD(T)": 11.81}, {"member": "e⁻ + WCl(OH) → W(OH)⁺ + Cl + 2 e⁻", "note": "The methods disagree on the spin of WCl(OH): the quintet is lower in PBE0-D3(BJ) and r²SCAN-D4, by up to 0.24 eV. The relaxed WCl(OH) is taken as the triplet in every method. The methods disagree on the spin of WCl(OH): the singlet is lower in r²SCAN-D4, by up to 0.13 eV. The relaxed WCl(OH) is taken as the triplet in every method.", "ωB97M-V": 12.42, "PBE0-D3(BJ)": 11.99, "r²SCAN-D4": 11.89, "B2GP-PLYP-D3(BJ)": 12.3, "CCSD(T)": 12.2}, {"member": "e⁻ + RuCl(OH) → Ru(OH)⁺ + Cl + 2 e⁻", "ωB97M-V": 11.8, "PBE0-D3(BJ)": 11.87, "r²SCAN-D4": 12.0, "B2GP-PLYP-D3(BJ)": 11.81, "CCSD(T)": 11.9}, {"member": "e⁻ + CoCl(OH) → Co(OH)⁺ + Cl + 2 e⁻", "ωB97M-V": 12.48, "PBE0-D3(BJ)": 12.42, "r²SCAN-D4": 12.6, "B2GP-PLYP-D3(BJ)": 12.44, "CCSD(T)": 12.53}, {"member": "e⁻ + RhCl(OH) → Rh(OH)⁺ + Cl + 2 e⁻", "note": "The doublet of Rh(OH)⁺ lies too close to its quartet to be sure of its spin.", "ωB97M-V": 11.85, "PBE0-D3(BJ)": 11.86, "r²SCAN-D4": 11.95, "B2GP-PLYP-D3(BJ)": 11.85, "CCSD(T)": 11.9}, {"member": "e⁻ + IrCl(OH) → Ir(OH)⁺ + Cl + 2 e⁻", "ωB97M-V": 12.73, "PBE0-D3(BJ)": 12.71, "r²SCAN-D4": 12.93, "B2GP-PLYP-D3(BJ)": 12.68, "CCSD(T)": 12.73}, {"member": "e⁻ + NiCl(OH) → Ni(OH)⁺ + Cl + 2 e⁻", "ωB97M-V": 12.55, "PBE0-D3(BJ)": 12.56, "r²SCAN-D4": 12.78, "B2GP-PLYP-D3(BJ)": 12.58, "CCSD(T)": 12.63}, {"member": "e⁻ + CuCl(OH) → Cu(OH)⁺ + Cl + 2 e⁻", "ωB97M-V": 12.31, "PBE0-D3(BJ)": 12.43, "r²SCAN-D4": 12.78, "B2GP-PLYP-D3(BJ)": 11.79, "CCSD(T)": 12.36}, {"member": "e⁻ + ZnCl(OH) → Zn(OH)⁺ + Cl + 2 e⁻", "ωB97M-V": 13.14, "PBE0-D3(BJ)": 13.14, "r²SCAN-D4": 13.31, "B2GP-PLYP-D3(BJ)": 13.06, "CCSD(T)": 13.16}, {"member": "e⁻ + BCl(OH) → B(OH)⁺ + Cl + 2 e⁻", "ωB97M-V": 12.75, "PBE0-D3(BJ)": 12.89, "r²SCAN-D4": 12.89, "B2GP-PLYP-D3(BJ)": 12.68, "CCSD(T)": 12.76}, {"member": "e⁻ + AlCl(OH) → Al(OH)⁺ + Cl + 2 e⁻", "ωB97M-V": 11.9, "PBE0-D3(BJ)": 11.99, "r²SCAN-D4": 12.03, "B2GP-PLYP-D3(BJ)": 11.85, "CCSD(T)": 11.92}, {"member": "e⁻ + GaCl(OH) → Ga(OH)⁺ + Cl + 2 e⁻", "ωB97M-V": 11.71, "PBE0-D3(BJ)": 11.72, "r²SCAN-D4": 11.86, "B2GP-PLYP-D3(BJ)": 11.69, "CCSD(T)": 11.73}, {"member": "e⁻ + InCl(OH) → In(OH)⁺ + Cl + 2 e⁻", "ωB97M-V": 11.11, "PBE0-D3(BJ)": 11.04, "r²SCAN-D4": 11.16, "B2GP-PLYP-D3(BJ)": 11.05, "CCSD(T)": 11.07}, {"member": "e⁻ + SiCl(OH) → Si(OH)⁺ + Cl + 2 e⁻", "ωB97M-V": 11.16, "PBE0-D3(BJ)": 11.36, "r²SCAN-D4": 11.43, "B2GP-PLYP-D3(BJ)": 11.16, "CCSD(T)": 11.23}, {"member": "e⁻ + GeCl(OH) → Ge(OH)⁺ + Cl + 2 e⁻", "ωB97M-V": 11.07, "PBE0-D3(BJ)": 11.2, "r²SCAN-D4": 11.3, "B2GP-PLYP-D3(BJ)": 11.07, "CCSD(T)": 11.12}, {"member": "e⁻ + SnCl(OH) → Sn(OH)⁺ + Cl + 2 e⁻", "ωB97M-V": 10.83, "PBE0-D3(BJ)": 10.88, "r²SCAN-D4": 10.99, "B2GP-PLYP-D3(BJ)": 10.79, "CCSD(T)": 10.84}], "agreement": {"margin": 0.05, "all methods": {"on_each_member's_sign": {"agree": 21, "disagree": 0}, "on_each_pair's_order": {"agree": 177, "disagree": 14, "too_close_to_tell": 19}}, "PBE0-D3(BJ) against ωB97M-V": {"on_each_member's_sign": {"agree": 21, "disagree": 0}, "on_each_pair's_order": {"agree": 195, "disagree": 2, "too_close_to_tell": 13}, "mean_difference": 0.0152, "mean_absolute_difference_as_percent_of_the_mean_size": 0.7, "mean_absolute_difference_in_changes_between_members_as_percent_of_their_mean_size": 17.0}, "r²SCAN-D4 against ωB97M-V": {"on_each_member's_sign": {"agree": 21, "disagree": 0}, "on_each_pair's_order": {"agree": 187, "disagree": 8, "too_close_to_tell": 15}, "mean_difference": 0.131, "mean_absolute_difference_as_percent_of_the_mean_size": 1.5, "mean_absolute_difference_in_changes_between_members_as_percent_of_their_mean_size": 23.5}, "B2GP-PLYP-D3(BJ) against ωB97M-V": {"on_each_member's_sign": {"agree": 21, "disagree": 0}, "on_each_pair's_order": {"agree": 192, "disagree": 4, "too_close_to_tell": 14}, "mean_difference": -0.0305, "mean_absolute_difference_as_percent_of_the_mean_size": 0.6, "mean_absolute_difference_in_changes_between_members_as_percent_of_their_mean_size": 15.5}, "CCSD(T) against ωB97M-V": {"on_each_member's_sign": {"agree": 21, "disagree": 0}, "on_each_pair's_order": {"agree": 196, "disagree": 3, "too_close_to_tell": 11}, "mean_difference": 0.041, "mean_absolute_difference_as_percent_of_the_mean_size": 0.6, "mean_absolute_difference_in_changes_between_members_as_percent_of_their_mean_size": 11.9}}}, {"quantity": "the threshold at 0 K of dissociative attachment, with the electron on what remains, in eV", "methods_and_checks": ["A threshold is the least energy that an electron has to bring for the parts at rest, with no barrier or resonance calculated, and a negative one means that the step gives out energy. Single points in PySCF, in a triple-zeta basis with diffuse functions (quadruple zeta for CCSD(T)), on ωB97X-D3(BJ) structures, with a shared spin–orbit shift and, unless the value is vertical, zero-point energy. A member may never have been made. Each ion has the lowest form that any start reached. Other isomers weren't searched for, and may lie lower. Thresholds of attachment aren't checked against measurements."], "members": [{"member": "e⁻ + MgCl(OH) → Mg(OH)⁻ + Cl", "ωB97M-V": 3.68, "PBE0-D3(BJ)": 3.56, "r²SCAN-D4": 3.73, "B2GP-PLYP-D3(BJ)": 3.67, "CCSD(T)": 3.64}, {"member": "e⁻ + TiCl(OH) → Ti(OH)⁻ + Cl", "ωB97M-V": 4.4, "PBE0-D3(BJ)": 4.47, "r²SCAN-D4": 4.6, "B2GP-PLYP-D3(BJ)": 4.52, "CCSD(T)": 4.44}, {"member": "e⁻ + ZrCl(OH) → Zr(OH)⁻ + Cl", "note": "The singlet of ZrCl(OH) lies too close to its triplet to be sure of its spin. In the reference determinant of B2GP-PLYP-D3(BJ), Zr(OH)⁻ is a mixture of spins (⟨S²⟩ is 2.21, against 2.00 for a pure triplet), which makes B2GP-PLYP-D3(BJ) less sure.", "ωB97M-V": 4.69, "PBE0-D3(BJ)": 4.73, "r²SCAN-D4": 4.81, "B2GP-PLYP-D3(BJ)": 4.87, "CCSD(T)": 4.6}, {"member": "e⁻ + HfCl(OH) → Hf(OH)⁻ + Cl", "note": "In ωB97M-V, Hf(OH)⁻ slid away from the electronic state that it started in.", "ωB97M-V": 5.36, "PBE0-D3(BJ)": 5.0, "r²SCAN-D4": 5.08, "B2GP-PLYP-D3(BJ)": 5.36, "CCSD(T)": 5.24}, {"member": "e⁻ + TaCl(OH) → Ta(OH)⁻ + Cl", "note": "The methods disagree on the spin of TaCl(OH): the doublet is lower in ωB97M-V, by up to 0.12 eV. The relaxed TaCl(OH) is taken as the quartet in every method.", "ωB97M-V": 4.58, "PBE0-D3(BJ)": 4.74, "r²SCAN-D4": 4.86, "B2GP-PLYP-D3(BJ)": 4.81, "CCSD(T)": 4.57}, {"member": "e⁻ + MoCl(OH) → Mo(OH)⁻ + Cl", "ωB97M-V": 3.53, "PBE0-D3(BJ)": 3.7, "r²SCAN-D4": 3.75, "B2GP-PLYP-D3(BJ)": 3.64, "CCSD(T)": 3.43}, {"member": "e⁻ + WCl(OH) → W(OH)⁻ + Cl", "note": "The methods disagree on the spin of WCl(OH): the quintet is lower in PBE0-D3(BJ) and r²SCAN-D4, by up to 0.24 eV. The relaxed WCl(OH) is taken as the triplet in every method. The methods disagree on the spin of WCl(OH): the singlet is lower in r²SCAN-D4, by up to 0.13 eV. The relaxed WCl(OH) is taken as the triplet in every method.", "ωB97M-V": 4.09, "PBE0-D3(BJ)": 3.9, "r²SCAN-D4": 3.85, "B2GP-PLYP-D3(BJ)": 4.17, "CCSD(T)": 3.85}, {"member": "e⁻ + RuCl(OH) → Ru(OH)⁻ + Cl", "note": "The triplet of Ru(OH)⁻ lies too close to its quintet to be sure of its spin.", "ωB97M-V": 3.28, "PBE0-D3(BJ)": 3.35, "r²SCAN-D4": 3.33, "B2GP-PLYP-D3(BJ)": 3.2, "CCSD(T)": 3.07}, {"member": "e⁻ + CoCl(OH) → Co(OH)⁻ + Cl", "ωB97M-V": 3.36, "PBE0-D3(BJ)": 3.32, "r²SCAN-D4": 3.34, "B2GP-PLYP-D3(BJ)": 3.36, "CCSD(T)": 3.32}, {"member": "e⁻ + RhCl(OH) → Rh(OH)⁻ + Cl", "note": "The methods disagree on the spin of Rh(OH)⁻: the quartet is lower in B2GP-PLYP-D3(BJ), by up to 0.02 eV. The relaxed Rh(OH)⁻ is taken as the doublet in every method. In ωB97M-V, Rh(OH)⁻ is a mixture of spins (⟨S²⟩ is 1.22, against 0.75 for a pure doublet), and no energy is corrected for that.", "ωB97M-V": 2.5, "PBE0-D3(BJ)": 2.58, "r²SCAN-D4": 2.6, "B2GP-PLYP-D3(BJ)": 2.5, "CCSD(T)": 2.41}, {"member": "e⁻ + IrCl(OH) → Ir(OH)⁻ + Cl", "note": "The doublet of Ir(OH)⁻ lies too close to its quartet to be sure of its spin.", "ωB97M-V": 2.86, "PBE0-D3(BJ)": 2.84, "r²SCAN-D4": 2.89, "B2GP-PLYP-D3(BJ)": 2.71, "CCSD(T)": 2.59}, {"member": "e⁻ + NiCl(OH) → Ni(OH)⁻ + Cl", "note": "The methods disagree on the spin of Ni(OH)⁻: the singlet is lower in B2GP-PLYP-D3(BJ), by up to 0.42 eV. The relaxed Ni(OH)⁻ is taken as the triplet in every method.", "ωB97M-V": 3.21, "PBE0-D3(BJ)": 3.17, "r²SCAN-D4": 3.3, "B2GP-PLYP-D3(BJ)": 3.34, "CCSD(T)": 3.2}, {"member": "e⁻ + CuCl(OH) → Cu(OH)⁻ + Cl", "note": "The double hybrid lies 0.80 eV outside the other functionals' range for this value. Either side may be wrong, as where one determinant describes a species badly.", "ωB97M-V": 2.21, "PBE0-D3(BJ)": 2.27, "r²SCAN-D4": 2.48, "B2GP-PLYP-D3(BJ)": 1.41, "CCSD(T)": 2.03}, {"member": "e⁻ + ZnCl(OH) → Zn(OH)⁻ + Cl", "ωB97M-V": 2.94, "PBE0-D3(BJ)": 2.94, "r²SCAN-D4": 2.98, "B2GP-PLYP-D3(BJ)": 2.9, "CCSD(T)": 2.99}, {"member": "e⁻ + InCl(OH) → In(OH)⁻ + Cl", "ωB97M-V": 1.97, "PBE0-D3(BJ)": 1.93, "r²SCAN-D4": 2.0, "B2GP-PLYP-D3(BJ)": 1.87, "CCSD(T)": 1.83}, {"member": "e⁻ + SiCl(OH) → Si(OH)⁻ + Cl", "ωB97M-V": 4.43, "PBE0-D3(BJ)": 4.08, "r²SCAN-D4": 4.04, "B2GP-PLYP-D3(BJ)": 4.24, "CCSD(T)": 4.19}, {"member": "e⁻ + GeCl(OH) → Ge(OH)⁻ + Cl", "ωB97M-V": 3.77, "PBE0-D3(BJ)": 3.62, "r²SCAN-D4": 3.59, "B2GP-PLYP-D3(BJ)": 3.71, "CCSD(T)": 3.64}, {"member": "e⁻ + SnCl(OH) → Sn(OH)⁻ + Cl", "ωB97M-V": 3.36, "PBE0-D3(BJ)": 3.24, "r²SCAN-D4": 3.23, "B2GP-PLYP-D3(BJ)": 3.34, "CCSD(T)": 3.26}], "agreement": {"margin": 0.05, "all methods": {"on_each_member's_sign": {"agree": 18, "disagree": 0}, "on_each_pair's_order": {"agree": 141, "disagree": 7, "too_close_to_tell": 5}}, "PBE0-D3(BJ) against ωB97M-V": {"on_each_member's_sign": {"agree": 18, "disagree": 0}, "on_each_pair's_order": {"agree": 146, "disagree": 3, "too_close_to_tell": 4}, "mean_difference": -0.0433, "mean_absolute_difference_as_percent_of_the_mean_size": 3.2, "mean_absolute_difference_in_changes_between_members_as_percent_of_their_mean_size": 16.1}, "r²SCAN-D4 against ωB97M-V": {"on_each_member's_sign": {"agree": 18, "disagree": 0}, "on_each_pair's_order": {"agree": 142, "disagree": 4, "too_close_to_tell": 7}, "mean_difference": 0.0133, "mean_absolute_difference_as_percent_of_the_mean_size": 4.2, "mean_absolute_difference_in_changes_between_members_as_percent_of_their_mean_size": 20.5}, "B2GP-PLYP-D3(BJ) against ωB97M-V": {"on_each_member's_sign": {"agree": 18, "disagree": 0}, "on_each_pair's_order": {"agree": 145, "disagree": 2, "too_close_to_tell": 6}, "mean_difference": -0.0333, "mean_absolute_difference_as_percent_of_the_mean_size": 3.6, "mean_absolute_difference_in_changes_between_members_as_percent_of_their_mean_size": 19.8}, "CCSD(T) against ωB97M-V": {"on_each_member's_sign": {"agree": 18, "disagree": 0}, "on_each_pair's_order": {"agree": 148, "disagree": 1, "too_close_to_tell": 4}, "mean_difference": -0.107, "mean_absolute_difference_as_percent_of_the_mean_size": 3.3, "mean_absolute_difference_in_changes_between_members_as_percent_of_their_mean_size": 10.5}}}]}